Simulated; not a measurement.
{"formula": "Ru2AuGa3", "space_group": "P4/mmm", "property": "relaxed structure and formation energy", "method": {"name": "r²SCAN", "program": "dft", "known_error": "On alloys and other crystals with few anions or none in our tests, it missed measured formation enthalpies by 0.05 eV per atom and volumes by 1.5% on average. Its competing phases and elements may have used any of our builds. Put on one zero, their energies agreed within 0.13 meV per atom in nine of ten, but about one magnetic run in fifty ended in another state."}, "notes": ["A learned potential took the relaxation's first steps, and DFT finished it. No distortion of lower symmetry was looked for, except any that an order of spins or orbitals brings, so the crystal may be unstable against one.", "The values with spin–orbit coupling rest on a further run, with no atom moved. All the others leave it out.", "The hull is built from a list of measured and predicted phases of these elements, in the same method. Most of those were relaxed by a learned potential and then loosely by DFT, which in a few left the potential's cell as it was.", "In our tests the cohesive energies of 22 transition metals missed by 0.4 eV per atom on average, and a compound carries its elements' errors in proportion.", "The states at the Fermi level are averaged over about 0.1 eV.", "A label such as Ga1 counts that element's sites, in the structure's order.", "The formation energy is relative to hcp Ru, fcc Au and α-Ga.", "Our list of phases has no other structure of this formula, so none was compared."], "structure": {"cell": {"a": 3.111, "c": 8.934}, "sites": [["Ru", "2g", 0, 0, 0.3322], ["Au", "1a", 0, 0, 0], ["Ga", "1d", 0.5, 0.5, 0.5], ["Ga", "2h", 0.5, 0.5, 0.1906]], "relaxed_in": "r²SCAN", "before_relaxation": {"source": "a calculated one from the Alexandria database", "space_group": "P4/mmm", "cell": {"a": 3.175, "c": 9.072}, "sites": [["Ru", "2g", 0, 0, 0.3319], ["Au", "1a", 0, 0, 0], ["Ga", "1d", 0.5, 0.5, 0.5], ["Ga", "2h", 0.5, 0.5, 0.1917]]}}, "values": {"formation_energy_eV_per_atom": -0.273, "energy_above_hull_meV_per_atom": 58, "cohesive_energy_eV_per_atom": 4.36, "band_gap_eV": 0.0, "states_at_fermi_level_per_eV_per_atom": 0.26, "unenhanced_sommerfeld_coefficient_mJ_per_K2_per_mol_of_atoms": 0.61, "density_g_per_cm3": 11.68, "volume_Å3_per_atom": 14.42, "magnetic_order": "none", "formation_energy_with_spin_orbit_eV_per_atom": -0.276, "band_gap_with_spin_orbit_eV": 0.0, "states_at_fermi_level_with_spin_orbit_per_eV_per_atom": 0.26, "dimensions_of_bonding": 3, "is_polar": false, "nearest_neighbours_Å": {"Ru–Ga": 2.54, "Au–Ga": 2.78}, "neighbours": {"Ru": "8 Ga (4 at 2.54 and 4 at 2.66 Å), 1 Au at 2.97 Å and 5 Ru (1 at 3.00 and 4 at 3.11 Å)", "Au": "8 Ga at 2.78 Å, 2 Ru at 2.97 Å and 4 Au at 3.11 Å", "Ga1": "8 Ru at 2.66 Å and 6 Ga (2 at 2.76 and 4 at 3.11 Å)", "Ga2": "4 Ru at 2.54 Å, 1 Ga at 2.76 Å and 4 Au at 2.78 Å"}, "lowest_mixture_of_other_formulas": [{"formula": "Ru5AuGa6", "space_group": "Immm", "share_of_atoms": 0.5, "formation_energy_eV_per_atom": -0.333, "structure_is_by_analogy": true}, {"formula": "RuGa2", "space_group": "Fddd", "share_of_atoms": 0.375, "formation_energy_eV_per_atom": -0.439, "structure_is_from": "the Materials Project"}, {"formula": "Au", "share_of_atoms": 0.125}], "energy_above_that_mixture_meV_per_atom": 58}, "notes_on_the_results": {"notes": ["No lower state came from starting with parallel spins.", "Its electrons could fill whole bands, but these overlap the next by at least 1.49 eV."]}, "run_times": {"relaxation_and_ground_state": ["The learned potential PET-MAD, first guess at the structure, which DFT may not use (6 atoms): 20 s on 4 vCPUs (Intel Xeon).", "r²SCAN single point, 5 runs (6 atoms): from 7 s (384 k-points, light settings) to 12 s (968 k-points) on 4 vCPUs (AMD EPYC), summing to 46 s.", "r²SCAN relaxation (6 atoms, 432 k-points, 5 steps): 13 s on 4 vCPUs (AMD EPYC).", "r²SCAN relaxation (6 atoms, 968 k-points, 4 steps): 9 s on 16 vCPUs (AMD EPYC).", "r²SCAN single point with band energies (6 atoms, 486 k-points, bands at 234 k-points): 16 s on 4 vCPUs (AMD EPYC).", "r²SCAN single point with density of states (6 atoms, 200 k-points, 1,600-point k-mesh for the density of states): 11 s on 4 vCPUs (AMD EPYC).", "r²SCAN+SOC single point with density of states (6 atoms, 200 k-points, 1,600-point k-mesh for the density of states): 15 s on 16 vCPUs (AMD EPYC).", "Together these used 13 vCPU-minutes."]}}